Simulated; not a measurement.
{"material": "amorphous B₀.₈Sc₀.₂O₁.₅ on GaAs", "family": "amorphous insulators on silicon, germanium and other cubic channels", "design": {"channel": "GaAs", "host": "B", "guest": "Sc", "share": 0.2, "nitrogen": 0}, "what": "one periodic stack of amorphous B₀.₈Sc₀.₂O₁.₅ and GaAs(001), with two interfaces", "formula": "Ga48Sc13As40B51O108", "method": "A stack is periodic, with two abrupt interfaces on GaAs(001), and has no native oxide, interlayer, hydrogen or fixed charge. Both of the channel's faces end in Ga. The insulator has just enough extra anions to take the electrons of the faces' cut bonds. The insulator was melted and quenched between the faces by the learned potential PET-MAD, with every mass set to 25 u, under restraints that keep the channel whole, its back bonds free of anions, the anions apart and the film unpolarised. Then r²SCAN relaxed it for up to about eight steps at one k-point, with the channel's inner planes held, and lined up the two sides by the potentials at their atoms. The insulator's edges are medians over 6 cells of the glass alone, which PET-MAD quenched and r²SCAN relaxed. They are from PBE0 with 1/ε∞ of exact exchange, in one snapshot of PET-MAD's zero-point and 300 K vibrations. The channel's edges are HSE06's at r²SCAN's lattice, with the valence edge raised as spin–orbit coupling raises r²SCAN's. The code is our DFT code, but for the channel's lattice and spin–orbit shift and the glass's ε∞, which are VASP's.", "check_against_measurements": {"summary": "This method failed its check, against internal photoemission from one group on 12 channels and photoemission from seven groups on silicon. Between channels, a change in the insulator's conduction edge over the channel's valence edge was 0.68 eV off (root mean square), where 0.5 was allowed and predicting no change gives 0.70. A change of insulator was 0.69 eV off for electrons, against 0.64, and 0.87 for holes, against 0.92. Without silica, both were about twice as far off as predicting no change. Against internal photoemission, the conduction edges of insulators other than silica lay 0.5 eV too low on silicon, on average, and 0.5 eV too high on germanium. Barriers for holes were 0.7 eV too high on average, and Al₂O₃'s and HfO₂'s on silicon 0.9 to 2.3 eV too high. Nine of the alloy channels weren't compared, SiGe among them. The channel's gap, which the barrier for electrons subtracts, is unchecked, as are the density, the permittivity and the bonds.", "properties": {}}, "caveats": ["The potential feels no long-range field, and it sets where the ions near the interface end up, and so the interface's dipole. Melting eight pairs again in r²SCAN moved their mean barriers by up to 0.7 eV, and the standard errors leave that out.", "A stack has a gap if r²SCAN gives it over 0.3 eV at its one k-point. The others are averaged in, and the mean is unsound if they are the majority.", "By our own rule, a cell is partly crystallised if its cations' strongest Bragg peak is over half a perfect crystal's. Glassy ones have 0.15 to 0.4 of it, and some lie between.", "The hybrid's gaps of these glasses can miss those of real films by about 2 eV either way. Silica's is 9.9 eV against a measured 8.9 (Afanas'ev and Stesmans, 2000)."], "this_stack": {"electron_barrier_ev": 3.573, "hole_barrier_ev": 3.98, "r2scan_gap_at_one_k_point_ev": 1.829}, "mean_of_all_stacks": {"electron_barrier_ev": 3.597, "hole_barrier_ev": 3.955, "percent_with_a_gap": 90.0}, "partly_crystallised": false, "strongest_bragg_peak_of_the_cations": 0.133, "mean_atom_of_the_channel_faces": {"bonds_to_insulator_anions": 2.125, "bonds_to_insulator_cations": 0.125, "bonds_along_the_face": 0.0, "share_with_under_four_bonds": 0.062}, "largest_force_left_ev_angstrom": 0.218, "quench_ps": 14.1, "structure_from_learned_potential": {"lattice_angstrom": [[11.336, 0.0, 0.0], [0.0, 11.336, 0.0], [0.0, 0.0, 34.762]], "sites_fractional": [["Ga", 0.0508, 0.0317, 0.4107], ["Ga", 0.2417, 0.2941, 0.4127], ["Ga", 0.0326, 0.4873, 0.417], ["Ga", 0.2704, 0.768, 0.4049], ["Ga", 0.4819, 0.9832, 0.4044], ["Ga", 0.7771, 0.2764, 0.4069], ["Ga", 0.4865, 0.4701, 0.41], ["Ga", 0.7415, 0.7333, 0.3914], ["As", 0.1268, 0.3857, 0.3629], ["As", 0.3694, 0.1338, 0.3697], ["As", 0.1305, 0.8803, 0.3666], ["As", 0.3785, 0.6172, 0.3691], ["As", 0.628, 0.3725, 0.367], ["As", 0.8869, 0.125, 0.3716], ["As", 0.6247, 0.883, 0.363], ["As", 0.8901, 0.6125, 0.366], ["Ga", 0.0018, 0.2501, 0.3264], ["Ga", 0.2563, 0.0077, 0.3264], ["Ga", 0.9994, 0.7505, 0.3265], ["Ga", 0.2547, 0.5056, 0.3246], ["Ga", 0.4989, 0.244, 0.3273], ["Ga", 0.7567, 0.0055, 0.3261], ["Ga", 0.5004, 0.7477, 0.3258], ["Ga", 0.752, 0.5036, 0.3257], ["As", 0.125, 0.125, 0.2854], ["As", 0.375, 0.375, 0.2854], ["As", 0.125, 0.625, 0.2854], ["As", 0.375, 0.875, 0.2854], ["As", 0.625, 0.125, 0.2854], ["As", 0.875, 0.375, 0.2854], ["As", 0.625, 0.625, 0.2854], ["As", 0.875, 0.875, 0.2854], ["Ga", 0.0, 0.0, 0.2446], ["Ga", 0.25, 0.25, 0.2446], ["Ga", 0.0, 0.5, 0.2446], ["Ga", 0.25, 0.75, 0.2446], ["Ga", 0.5, 0.0, 0.2446], ["Ga", 0.75, 0.25, 0.2446], ["Ga", 0.5, 0.5, 0.2446], ["Ga", 0.75, 0.75, 0.2446], ["As", 0.125, 0.375, 0.2038], ["As", 0.375, 0.125, 0.2038], ["As", 0.125, 0.875, 0.2038], ["As", 0.375, 0.625, 0.2038], ["As", 0.625, 0.375, 0.2038], ["As", 0.875, 0.125, 0.2038], ["As", 0.625, 0.875, 0.2038], ["As", 0.875, 0.625, 0.2038], ["Ga", 0.0, 0.25, 0.1631], ["Ga", 0.25, 0.0, 0.1631], ["Ga", 0.0, 0.75, 0.1631], ["Ga", 0.25, 0.5, 0.1631], ["Ga", 0.5, 0.25, 0.1631], ["Ga", 0.75, 0.0, 0.1631], ["Ga", 0.5, 0.75, 0.1631], ["Ga", 0.75, 0.5, 0.1631], ["As", 0.125, 0.125, 0.1223], ["As", 0.375, 0.375, 0.1223], ["As", 0.125, 0.625, 0.1223], ["As", 0.375, 0.875, 0.1223], ["As", 0.625, 0.125, 0.1223], ["As", 0.875, 0.375, 0.1223], ["As", 0.625, 0.625, 0.1223], ["As", 0.875, 0.875, 0.1223], ["Ga", 0.0089, 0.9958, 0.0798], ["Ga", 0.258, 0.2448, 0.0804], ["Ga", 0.0025, 0.4948, 0.0811], ["Ga", 0.2436, 0.7622, 0.081], ["Ga", 0.5009, 0.9958, 0.0808], ["Ga", 0.7539, 0.2499, 0.0831], ["Ga", 0.4998, 0.4974, 0.0813], ["Ga", 0.7548, 0.7496, 0.0815], ["As", 0.1307, 0.3699, 0.0405], ["As", 0.3881, 0.1227, 0.0376], ["As", 0.1162, 0.8666, 0.0359], ["As", 0.3813, 0.638, 0.0434], ["As", 0.6283, 0.3653, 0.0416], ["As", 0.8871, 0.1394, 0.0418], ["As", 0.6315, 0.8716, 0.04], ["As", 0.873, 0.6172, 0.0405], ["Ga", 0.9903, 0.2742, 0.9953], ["Ga", 0.2594, 0.9875, 0.0012], ["Ga", 0.9881, 0.6678, 0.9843], ["Ga", 0.2398, 0.5251, 0.0081], ["Ga", 0.5461, 0.22, 0.9964], ["Ga", 0.7454, 0.0265, 0.0072], ["Ga", 0.5299, 0.7221, 0.9995], ["Ga", 0.7328, 0.5033, 0.0005], ["O", 0.9188, 0.4096, 0.9802], ["O", 0.5516, 0.5149, 0.455], ["B", 0.3801, 0.3706, 0.9631], ["O", 0.4284, 0.0091, 0.4904], ["B", 0.1979, 0.4456, 0.483], ["B", 0.3917, 0.3531, 0.477], ["B", 0.8731, 0.4608, 0.9454], ["B", 0.9272, 0.4837, 0.8735], ["O", 0.1853, 0.4889, 0.7053], ["O", 0.3694, 0.7414, 0.7009], ["B", 0.7132, 0.5782, 0.5171], ["O", 0.0391, 0.1384, 0.695], ["O", 0.4972, 0.3431, 0.9582], ["O", 0.7538, 0.5081, 0.546], ["B", 0.9394, 0.92, 0.9589], ["B", 0.1616, 0.3873, 0.7254], ["O", 0.4825, 0.3103, 0.4962], ["O", 0.5166, 0.8504, 0.6682], ["Sc", 0.2032, 0.5603, 0.9222], ["O", 0.7515, 0.8246, 0.7582], ["O", 0.7001, 0.7883, 0.9135], ["B", 0.5938, 0.7351, 0.9174], ["O", 0.8763, 0.2975, 0.591], ["O", 0.5621, 0.0339, 0.5695], ["O", 0.8576, 0.5778, 0.8689], ["B", 0.686, 0.7129, 0.6123], ["O", 0.5513, 0.0053, 0.8932], ["B", 0.5325, 0.0673, 0.4781], ["B", 0.7364, 0.9292, 0.7387], ["O", 0.2698, 0.9346, 0.5248], ["O", 0.3375, 0.4829, 0.9639], ["B", 0.1541, 0.5676, 0.5411], ["Sc", 0.4394, 0.5387, 0.8533], ["B", 0.1876, 0.9797, 0.7383], ["O", 0.2032, 0.5027, 0.5693], ["O", 0.2139, 0.0944, 0.957], ["O", 0.3189, 0.841, 0.6435], ["Sc", 0.6, 0.4619, 0.5813], ["Sc", 0.1543, 0.4399, 0.8118], ["O", 0.3865, 0.3519, 0.4355], ["O", 0.5727, 0.0458, 0.4425], ["O", 0.7895, 0.1684, 0.8019], ["Sc", 0.5903, 0.4774, 0.9262], ["Sc", 0.0376, 0.2887, 0.8896], ["O", 0.2498, 0.1234, 0.4918], ["O", 0.0532, 0.6397, 0.4316], ["O", 0.2984, 0.2143, 0.9072], ["B", 0.8312, 0.0702, 0.7844], ["O", 0.1617, 0.6147, 0.8089], ["O", 0.2769, 0.7025, 0.7592], ["O", 0.1746, 0.3925, 0.9102], ["B", 0.3133, 0.9211, 0.6141], ["B", 0.2825, 0.7261, 0.8596], ["O", 0.814, 0.0144, 0.886], ["B", 0.6484, 0.5415, 0.788], ["O", 0.9519, 0.8005, 0.9548], ["O", 0.5263, 0.5504, 0.7934], ["O", 0.2188, 0.7404, 0.4564], ["B", 0.086, 0.767, 0.8779], ["O", 0.6678, 0.6044, 0.614], ["B", 0.5731, 0.2516, 0.5139], ["O", 0.1124, 0.6778, 0.5504], ["O", 0.0352, 0.9896, 0.9543], ["O", 0.9218, 0.4167, 0.909], ["O", 0.5596, 0.4066, 0.6958], ["O", 0.2015, 0.4896, 0.637], ["O", 0.3743, 0.9087, 0.9103], ["O", 0.9259, 0.0064, 0.8], ["O", 0.0086, 0.4335, 0.8495], ["O", 0.1882, 0.2844, 0.7059], ["O", 0.5144, 0.7906, 0.9463], ["O", 0.215, 0.922, 0.5917], ["Sc", 0.9634, 0.0145, 0.8625], ["O", 0.4838, 0.5553, 0.5539], ["B", 0.4392, 0.9819, 0.8845], ["B", 0.7435, 0.1853, 0.6584], ["Sc", 0.6016, 0.9739, 0.6208], ["O", 0.2149, 0.0913, 0.7275], ["O", 0.0778, 0.8776, 0.5424], ["B", 0.8743, 0.3376, 0.4642], ["B", 0.4121, 0.8645, 0.9441], ["O", 0.6082, 0.5942, 0.9785], ["O", 0.4067, 0.9963, 0.6089], ["B", 0.6499, 0.5837, 0.4542], ["O", 0.9053, 0.3887, 0.4283], ["B", 0.3992, 0.8112, 0.6707], ["O", 0.3407, 0.7136, 0.8244], ["B", 0.0482, 0.0015, 0.7911], ["B", 0.2748, 0.1953, 0.945], ["O", 0.8909, 0.5891, 0.9475], ["O", 0.7434, 0.4396, 0.9479], ["O", 0.1185, 0.3843, 0.7615], ["B", 0.6846, 0.4007, 0.8411], ["B", 0.9646, 0.1907, 0.6684], ["B", 0.1453, 0.1737, 0.7094], ["O", 0.2095, 0.2927, 0.8519], ["Sc", 0.8762, 0.7117, 0.9039], ["Sc", 0.2351, 0.1104, 0.8571], ["O", 0.4348, 0.7227, 0.5149], ["O", 0.1403, 0.6107, 0.9756], ["O", 0.4145, 0.4617, 0.7406], ["B", 0.4274, 0.4881, 0.7777], ["O", 0.6337, 0.6689, 0.5231], ["O", 0.2995, 0.3986, 0.4969], ["O", 0.5998, 0.4402, 0.866], ["B", 0.3286, 0.0538, 0.5153], ["B", 0.9703, 0.3315, 0.612], ["O", 0.9861, 0.8336, 0.8731], ["B", 0.3, 0.779, 0.7309], ["O", 0.0313, 0.2071, 0.9483], ["O", 0.7009, 0.8235, 0.6131], ["O", 0.1177, 0.0358, 0.8204], ["B", 0.6107, 0.3578, 0.6628], ["O", 0.777, 0.0333, 0.7517], ["B", 0.2691, 0.3385, 0.8874], ["B", 0.0718, 0.7662, 0.5271], ["B", 0.1868, 0.9141, 0.5538], ["B", 0.6898, 0.7249, 0.7479], ["Sc", 0.8169, 0.3409, 0.5408], ["B", 0.5997, 0.8335, 0.6977], ["O", 0.3053, 0.2771, 0.9719], ["O", 0.7082, 0.6242, 0.7679], ["O", 0.6392, 0.3065, 0.5413], ["O", 0.1562, 0.1652, 0.4311], ["O", 0.6685, 0.9289, 0.7055], ["O", 0.3624, 0.8801, 0.9786], ["O", 0.1914, 0.8045, 0.8625], ["B", 0.2535, 0.6774, 0.7967], ["B", 0.1693, 0.0944, 0.4646], ["B", 0.1009, 0.7019, 0.4606], ["O", 0.368, 0.1064, 0.5498], ["O", 0.5685, 0.3725, 0.6272], ["O", 0.7777, 0.2645, 0.4594], ["O", 0.8271, 0.962, 0.9656], ["B", 0.2517, 0.4817, 0.6722], ["O", 0.3722, 0.47, 0.6735], ["O", 0.7128, 0.2953, 0.6707], ["O", 0.5936, 0.139, 0.5023], ["O", 0.075, 0.6647, 0.8984], ["O", 0.9289, 0.3528, 0.4976], ["O", 0.5546, 0.6366, 0.8998], ["O", 0.0079, 0.2784, 0.6455], ["O", 0.7554, 0.3084, 0.8516], ["O", 0.0379, 0.4232, 0.5981], ["O", 0.3895, 0.8634, 0.4256], ["Sc", 0.6954, 0.9829, 0.9213], ["O", 0.0949, 0.0948, 0.8968], ["B", 0.0849, 0.0943, 0.9393], ["O", 0.932, 0.1984, 0.8514], ["O", 0.3171, 0.6491, 0.8873], ["O", 0.6411, 0.1066, 0.9742], ["B", 0.148, 0.4705, 0.6031], ["O", 0.7425, 0.5574, 0.4791], ["O", 0.7072, 0.4533, 0.806], ["B", 0.4497, 0.448, 0.7026], ["O", 0.8554, 0.1441, 0.666], ["O", 0.035, 0.746, 0.4904], ["O", 0.3792, 0.0254, 0.8542], ["B", 0.4472, 0.0509, 0.5729], ["O", 0.3479, 0.4647, 0.806], ["O", 0.6122, 0.7299, 0.7171], ["O", 0.3671, 0.4143, 0.8845], ["O", 0.6539, 0.6735, 0.4286], ["Sc", 0.3589, 0.8335, 0.4838], ["B", 0.5137, 0.6467, 0.5313], ["O", 0.1557, 0.4121, 0.4478], ["O", 0.0838, 0.9548, 0.7574], ["O", 0.2668, 0.8947, 0.7293], ["O", 0.0953, 0.9993, 0.4613], ["O", 0.1434, 0.5327, 0.5033], ["B", 0.8276, 0.2264, 0.8348], ["O", 0.6658, 0.11, 0.6422]]}, "structure_after_r2scan": {"lattice_angstrom": [[11.336, 0.0, 0.0], [0.0, 11.336, 0.0], [0.0, 0.0, 34.762]], "sites_fractional": [["Ga", 0.0426, 0.0251, 0.409], ["Ga", 0.2512, 0.2735, 0.4097], ["Ga", 0.0388, 0.4555, 0.4205], ["Ga", 0.2688, 0.7673, 0.4049], ["Ga", 0.4815, 0.981, 0.4087], ["Ga", 0.7736, 0.2721, 0.4082], ["Ga", 0.4905, 0.4766, 0.4075], ["Ga", 0.7416, 0.7312, 0.3936], ["As", 0.1286, 0.3752, 0.3633], ["As", 0.3757, 0.1288, 0.3698], ["As", 0.1276, 0.8764, 0.3663], ["As", 0.3772, 0.6193, 0.3684], ["As", 0.6313, 0.3732, 0.3669], ["As", 0.8829, 0.1238, 0.3713], ["As", 0.6234, 0.8822, 0.3658], ["As", 0.889, 0.6087, 0.3681], ["Ga", 0.9995, 0.2477, 0.3261], ["Ga", 0.2545, 0.0054, 0.3268], ["Ga", 0.9953, 0.746, 0.3268], ["Ga", 0.2518, 0.5036, 0.3253], ["Ga", 0.5008, 0.2459, 0.3272], ["Ga", 0.7541, 0.0035, 0.3265], ["Ga", 0.5006, 0.7487, 0.3261], ["Ga", 0.7535, 0.5051, 0.3258], ["As", 0.125, 0.125, 0.2854], ["As", 0.375, 0.375, 0.2854], ["As", 0.125, 0.625, 0.2854], ["As", 0.375, 0.875, 0.2854], ["As", 0.625, 0.125, 0.2854], ["As", 0.875, 0.375, 0.2854], ["As", 0.625, 0.625, 0.2854], ["As", 0.875, 0.875, 0.2854], ["Ga", 0.0, 0.0, 0.2446], ["Ga", 0.25, 0.25, 0.2446], ["Ga", 0.0, 0.5, 0.2446], ["Ga", 0.25, 0.75, 0.2446], ["Ga", 0.5, 0.0, 0.2446], ["Ga", 0.75, 0.25, 0.2446], ["Ga", 0.5, 0.5, 0.2446], ["Ga", 0.75, 0.75, 0.2446], ["As", 0.125, 0.375, 0.2038], ["As", 0.375, 0.125, 0.2038], ["As", 0.125, 0.875, 0.2038], ["As", 0.375, 0.625, 0.2038], ["As", 0.625, 0.375, 0.2038], ["As", 0.875, 0.125, 0.2038], ["As", 0.625, 0.875, 0.2038], ["As", 0.875, 0.625, 0.2038], ["Ga", 0.0, 0.25, 0.1631], ["Ga", 0.25, 0.0, 0.1631], ["Ga", 0.0, 0.75, 0.1631], ["Ga", 0.25, 0.5, 0.1631], ["Ga", 0.5, 0.25, 0.1631], ["Ga", 0.75, 0.0, 0.1631], ["Ga", 0.5, 0.75, 0.1631], ["Ga", 0.75, 0.5, 0.1631], ["As", 0.125, 0.125, 0.1223], ["As", 0.375, 0.375, 0.1223], ["As", 0.125, 0.625, 0.1223], ["As", 0.375, 0.875, 0.1223], ["As", 0.625, 0.125, 0.1223], ["As", 0.875, 0.375, 0.1223], ["As", 0.625, 0.625, 0.1223], ["As", 0.875, 0.875, 0.1223], ["Ga", 0.0041, 0.9971, 0.0803], ["Ga", 0.2532, 0.2486, 0.0804], ["Ga", 0.9991, 0.496, 0.0812], ["Ga", 0.2389, 0.7648, 0.0812], ["Ga", 0.4965, 0.9986, 0.0806], ["Ga", 0.7507, 0.2517, 0.0832], ["Ga", 0.4947, 0.5002, 0.0818], ["Ga", 0.7511, 0.7528, 0.0814], ["As", 0.1219, 0.3688, 0.0396], ["As", 0.376, 0.1226, 0.0375], ["As", 0.1036, 0.8638, 0.0365], ["As", 0.3694, 0.6352, 0.0433], ["As", 0.6165, 0.3635, 0.043], ["As", 0.8788, 0.1362, 0.0417], ["As", 0.6235, 0.8721, 0.0395], ["As", 0.8651, 0.6163, 0.0412], ["Ga", 0.977, 0.2709, 0.9954], ["Ga", 0.2401, 0.9902, 0.0022], ["Ga", 0.9712, 0.6607, 0.9831], ["Ga", 0.2251, 0.5263, 0.007], ["Ga", 0.5307, 0.221, 0.9975], ["Ga", 0.7328, 0.0289, 0.0065], ["Ga", 0.5149, 0.724, 0.0009], ["Ga", 0.7161, 0.506, 0.0039], ["O", 0.9104, 0.4075, 0.9805], ["O", 0.5509, 0.535, 0.4515], ["B", 0.3599, 0.3678, 0.9627], ["O", 0.4093, 0.9995, 0.4974], ["B", 0.203, 0.4104, 0.4842], ["B", 0.4042, 0.349, 0.4721], ["B", 0.8505, 0.4539, 0.9478], ["B", 0.8846, 0.4756, 0.8751], ["O", 0.1384, 0.4719, 0.701], ["O", 0.2998, 0.712, 0.6982], ["B", 0.6853, 0.5778, 0.5252], ["O", 0.0067, 0.1391, 0.7045], ["O", 0.4779, 0.3422, 0.9595], ["O", 0.7263, 0.5127, 0.5557], ["B", 0.9165, 0.9147, 0.9587], ["B", 0.1267, 0.381, 0.7268], ["O", 0.5072, 0.3111, 0.4857], ["O", 0.4506, 0.8394, 0.6746], ["Sc", 0.182, 0.5535, 0.92], ["O", 0.6972, 0.8015, 0.7605], ["O", 0.6699, 0.786, 0.9141], ["B", 0.5648, 0.7308, 0.9185], ["O", 0.8456, 0.3065, 0.5991], ["O", 0.5153, 0.0764, 0.5866], ["O", 0.8143, 0.57, 0.8718], ["B", 0.6257, 0.728, 0.6174], ["O", 0.5143, 0.0129, 0.8989], ["B", 0.5107, 0.0624, 0.4856], ["B", 0.6798, 0.9082, 0.7427], ["O", 0.2399, 0.924, 0.5253], ["O", 0.3184, 0.4807, 0.9626], ["B", 0.1277, 0.5252, 0.5423], ["Sc", 0.4062, 0.5304, 0.8568], ["B", 0.1573, 0.9626, 0.7394], ["O", 0.1373, 0.4492, 0.5717], ["O", 0.1878, 0.0935, 0.9569], ["O", 0.263, 0.827, 0.6432], ["Sc", 0.5691, 0.4622, 0.5872], ["Sc", 0.1071, 0.44, 0.8138], ["O", 0.3887, 0.3599, 0.4316], ["O", 0.5538, 0.048, 0.45], ["O", 0.7457, 0.1484, 0.8043], ["Sc", 0.5744, 0.4768, 0.9303], ["Sc", 0.9971, 0.2806, 0.8905], ["O", 0.2308, 0.1129, 0.4923], ["O", 0.08, 0.6073, 0.429], ["O", 0.2595, 0.2158, 0.9063], ["B", 0.7879, 0.0514, 0.7862], ["O", 0.1125, 0.6147, 0.8142], ["O", 0.2142, 0.6776, 0.7583], ["O", 0.1287, 0.3874, 0.9122], ["B", 0.263, 0.9118, 0.615], ["B", 0.2456, 0.7329, 0.8577], ["O", 0.7756, 0.005, 0.8826], ["B", 0.6033, 0.5205, 0.7897], ["O", 0.9202, 0.7945, 0.9564], ["O", 0.4827, 0.5366, 0.7969], ["O", 0.2113, 0.7402, 0.456], ["B", 0.0524, 0.7623, 0.8799], ["O", 0.6113, 0.6192, 0.618], ["B", 0.5625, 0.2521, 0.5154], ["O", 0.0956, 0.6401, 0.5503], ["O", 0.0165, 0.978, 0.9544], ["O", 0.8839, 0.4077, 0.9099], ["O", 0.5209, 0.4018, 0.7043], ["O", 0.1893, 0.5021, 0.6346], ["O", 0.3456, 0.8987, 0.9107], ["O", 0.8899, 0.9941, 0.7993], ["O", 0.9619, 0.4261, 0.8497], ["O", 0.1693, 0.2719, 0.7149], ["O", 0.4869, 0.7847, 0.9473], ["O", 0.1707, 0.9138, 0.5904], ["Sc", 0.9288, 0.0048, 0.8622], ["O", 0.4475, 0.54, 0.5571], ["B", 0.4056, 0.9827, 0.8877], ["B", 0.7075, 0.1877, 0.6721], ["Sc", 0.5459, 0.9905, 0.6342], ["O", 0.1896, 0.0716, 0.7274], ["O", 0.0556, 0.8389, 0.5396], ["B", 0.8576, 0.3292, 0.4685], ["B", 0.3865, 0.8604, 0.945], ["O", 0.5955, 0.5972, 0.9796], ["O", 0.3557, 0.9893, 0.6137], ["B", 0.6515, 0.596, 0.4588], ["O", 0.9001, 0.3776, 0.433], ["B", 0.3365, 0.7925, 0.6716], ["O", 0.2877, 0.7283, 0.82], ["B", 0.0127, 0.9923, 0.7906], ["B", 0.2462, 0.1944, 0.9446], ["O", 0.866, 0.5829, 0.9486], ["O", 0.7226, 0.4296, 0.9533], ["O", 0.0787, 0.3917, 0.7619], ["B", 0.6408, 0.3825, 0.8441], ["B", 0.9292, 0.1895, 0.6785], ["B", 0.1195, 0.1642, 0.7154], ["O", 0.1641, 0.2911, 0.8526], ["Sc", 0.8427, 0.7058, 0.9058], ["Sc", 0.1988, 0.1077, 0.8568], ["O", 0.3997, 0.7114, 0.5197], ["O", 0.1243, 0.6085, 0.9739], ["O", 0.3629, 0.453, 0.745], ["B", 0.3789, 0.4816, 0.7819], ["O", 0.5977, 0.6614, 0.5295], ["O", 0.3125, 0.3747, 0.4959], ["O", 0.5607, 0.4268, 0.8698], ["B", 0.3004, 0.0441, 0.5185], ["B", 0.9303, 0.3412, 0.6237], ["O", 0.9498, 0.8257, 0.8752], ["B", 0.2463, 0.7534, 0.7309], ["O", 0.0004, 0.1961, 0.9481], ["O", 0.6353, 0.8391, 0.6197], ["O", 0.081, 0.0329, 0.8194], ["B", 0.5809, 0.3618, 0.6715], ["O", 0.726, 0.0097, 0.7556], ["B", 0.2218, 0.3355, 0.8885], ["B", 0.0591, 0.7263, 0.5255], ["B", 0.1544, 0.8944, 0.5521], ["B", 0.6342, 0.703, 0.7501], ["Sc", 0.7931, 0.3478, 0.5475], ["B", 0.5333, 0.8175, 0.7034], ["O", 0.2851, 0.2742, 0.9707], ["O", 0.6606, 0.5992, 0.7673], ["O", 0.6169, 0.3109, 0.5448], ["O", 0.1614, 0.1433, 0.4276], ["O", 0.6045, 0.9115, 0.7112], ["O", 0.3424, 0.8833, 0.9797], ["O", 0.1552, 0.8091, 0.8655], ["B", 0.1999, 0.6746, 0.7974], ["B", 0.1558, 0.0837, 0.4635], ["B", 0.1049, 0.6781, 0.4588], ["O", 0.3266, 0.0996, 0.5538], ["O", 0.5456, 0.38, 0.6354], ["O", 0.7634, 0.2564, 0.4606], ["O", 0.8069, 0.9657, 0.9631], ["B", 0.219, 0.4775, 0.672], ["O", 0.3373, 0.4586, 0.6775], ["O", 0.6848, 0.3031, 0.6803], ["O", 0.5641, 0.1326, 0.5125], ["O", 0.0461, 0.6577, 0.899], ["O", 0.9014, 0.3496, 0.5035], ["O", 0.5276, 0.63, 0.9016], ["O", 0.9705, 0.2749, 0.6546], ["O", 0.7101, 0.2887, 0.8537], ["O", 0.9888, 0.4474, 0.6186], ["O", 0.3837, 0.8631, 0.4282], ["Sc", 0.6664, 0.9835, 0.922], ["O", 0.0626, 0.0852, 0.8964], ["B", 0.0583, 0.0858, 0.9391], ["O", 0.8932, 0.1887, 0.8518], ["O", 0.2894, 0.6532, 0.8832], ["O", 0.6255, 0.1089, 0.9748], ["B", 0.1039, 0.4678, 0.6096], ["O", 0.7242, 0.5564, 0.4887], ["O", 0.6604, 0.433, 0.8082], ["B", 0.4081, 0.4391, 0.7083], ["O", 0.8192, 0.144, 0.6785], ["O", 0.0296, 0.7016, 0.4884], ["O", 0.3456, 0.0269, 0.8573], ["B", 0.4006, 0.0612, 0.5814], ["O", 0.2996, 0.466, 0.8104], ["O", 0.5466, 0.7126, 0.7222], ["O", 0.3142, 0.4202, 0.8867], ["O", 0.6816, 0.6942, 0.4389], ["Sc", 0.3445, 0.8283, 0.4858], ["B", 0.4778, 0.6349, 0.5359], ["O", 0.1572, 0.3723, 0.4501], ["O", 0.0513, 0.9426, 0.7577], ["O", 0.2349, 0.8741, 0.7321], ["O", 0.0712, 0.998, 0.4613], ["O", 0.1435, 0.4931, 0.5048], ["B", 0.7851, 0.2095, 0.8366], ["O", 0.6221, 0.1121, 0.6609]]}, "definitions": "The barrier for holes is the channel's valence edge less the insulator's, and that for electrons is the insulator's conduction edge less the channel's. By our own rule, the glass's valence edge passes over one filled level for every 20 anions, which in oxides usually puts it 0.2 to 0.7 eV under the highest, and with nitrogen can put it further. Its conduction edge passes over up to as many empty levels that are spread over fewer than ten atoms.", "run_times": ["r²SCAN and HSE06 on the channel's crystal in our DFT code (8 atoms): 46 s on 16 vCPUs (Intel Xeon).", "melt, quench and vibrations of the glass with PET-MAD, 6 runs (125 atoms): 2,431 to 2,560 s each on 4 vCPUs (AMD EPYC).", "r²SCAN relaxation of the glass in our DFT code, 6 runs (125 atoms): 290 to 943 s each on 16 vCPUs (AMD EPYC).", "levels of the glass in our DFT code, once with HSE06 and twice with dielectric-dependent PBE0, 6 runs (125 atoms): 259 to 428 s each on 16 vCPUs (AMD EPYC, Intel Xeon).", "melt and quench of the insulator on the channel with PET-MAD, 10 runs (260 atoms): 1,146 to 5,089 s each on 16 vCPUs (AMD EPYC).", "r²SCAN relaxation of the stack in our DFT code, 10 runs (260 atoms): 197 to 626 s each on 16 vCPUs (AMD EPYC, Intel Xeon)."]}